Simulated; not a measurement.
{"formula": "NbCoNi", "space_group": "Cmcm", "property": "relaxed structure and formation energy", "method": {"name": "r²SCAN", "program": "dft", "known_error": "On magnetic metals in our tests, it missed measured formation enthalpies by 0.08 eV per atom and volumes by 2% on average. Its competing phases and elements may have used any of our builds. Put on one zero, their energies agreed within 0.13 meV per atom in nine of ten, but about one magnetic run in fifty ended in another state."}, "notes": ["A learned potential took the relaxation's first steps, and DFT finished it. No distortion of lower symmetry was looked for, except any that an order of spins or orbitals brings, so the crystal may be unstable against one.", "The hull is built from a list of measured and predicted phases of these elements, in the same method. Most of those were relaxed by a learned potential and then loosely by DFT, which in a few left the potential's cell as it was.", "In our tests the cohesive energies of 22 transition metals missed by 0.4 eV per atom on average, and a compound carries its elements' errors in proportion.", "The states at the Fermi level are averaged over about 0.1 eV.", "The formation energy is relative to bcc Nb, ferromagnetic fcc Co (lower in r²SCAN than its usual form) and ferromagnetic fcc Ni.", "Our list of phases has no other structure of this formula, so none was compared.", "r²SCAN puts the magnetic metals Cr, Fe and Co too low in energy beside many of their compounds, so one that has been made can seem unstable, most of all where that element is among its competing phases. In our tests, the formation energies of CoSb, Co₂P, Zr₂Co, HfCo₂, FeGe, FeSi and Cr₃Si lay about 0.1 to 0.2 eV per atom above measured ones, but those of Pt's alloys with Cr or Fe (CrPt₃, FePt, FePt₃ and Fe₃Pt) lay about as far below.", "r²SCAN can give a metal moments that are too large, or that the real one lacks, and can choose the wrong order."], "caution": "Some of these results are doubtful; see the notes after them.", "values": {"formation_energy_eV_per_atom": -0.124, "energy_above_hull_meV_per_atom": 58, "cohesive_energy_eV_per_atom": 5.39, "band_gap_eV": 0.0, "states_at_fermi_level_per_eV_per_atom": 0.49, "unenhanced_sommerfeld_coefficient_mJ_per_K2_per_mol_of_atoms": 1.15, "density_g_per_cm3": 8.94, "volume_Å3_per_atom": 13.04, "magnetic_order": "antiferromagnetic", "kind_of_order_is_decided_in_this_method": true, "net_moment_μB_per_formula_unit": 0.0, "dimensions_of_bonding": 3, "is_polar": false, "nearest_neighbours_Å": {"Co–Ni": 2.53, "Nb–Ni": 2.54}, "neighbours": {"Nb": "4 Ni (2 at 2.54 and 2 at 2.63 Å), 6 Co (4 at 2.61 and 2 at 2.69 Å) and 2 Nb at 2.96 Å", "Co": "4 Ni (2 at 2.53 and 2 at 2.82 Å), 6 Nb (4 at 2.61 and 2 at 2.69 Å) and 2 Co at 2.77 Å [cuboctahedron]", "Ni": "4 Co (2 at 2.53 and 2 at 2.82 Å), 4 Nb (2 at 2.54 and 2 at 2.63 Å) and 4 Ni at 2.61 Å [cuboctahedron]"}, "lowest_mixture_of_other_formulas": [{"formula": "NbCo", "space_group": "Pm-3m", "share_of_atoms": 0.444, "formation_energy_eV_per_atom": -0.127, "structure_is_from": "the Materials Project"}, {"formula": "NbNi3", "space_group": "Pmmn", "share_of_atoms": 0.444, "formation_energy_eV_per_atom": -0.281, "structure_is_from": "the Materials Project"}, {"formula": "Co", "share_of_atoms": 0.111}], "energy_above_that_mixture_meV_per_atom": 58}, "structure": {"cell": {"a": 3.402, "b": 11.673, "c": 3.939}, "sites": [["Nb", "4c", 0, 0.0947, 0.25], ["Co", "4c", 0, 0.4167, 0.25], ["Ni", "4c", 0, 0.7563, 0.25]], "relaxed_in": "r²SCAN", "before_relaxation": {"source": "a calculated one from the Alexandria database", "space_group": "Cmcm", "cell": {"a": 3.344, "b": 12.252, "c": 3.844}, "sites": [["Nb", "4c", 0, 0.097, 0.25], ["Co", "4c", 0, 0.4248, 0.25], ["Ni", "4c", 0, 0.7571, 0.25]]}}, "notes_on_the_results": {"notes": ["In its magnetic order, a distortion strains the crystal by up to 0.2%, which is averaged out in the structure that is given."]}, "run_times": {"relaxation_and_ground_state": ["The learned potential PET-OMat, first guess at the structure, which DFT may not use (6 atoms): 10 s on 4 vCPUs (AMD EPYC).", "r²SCAN single point, 11 runs: from 7 s (6 atoms, 144 k-points, spin-polarised) to 37 s (12 atoms, 240 k-points, spin-polarised, light settings) on 4 vCPUs (AMD EPYC), summing to 3.4 min.", "r²SCAN single point, 9 runs (spin-polarised): from 10 s (12 atoms, 225 k-points, light settings) to 49 s (24 atoms, 144 k-points, light settings) on 16 vCPUs (AMD EPYC), summing to 3.3 min.", "r²SCAN relaxation, 3 runs (spin-polarised): from 17 s (6 atoms, 450 k-points, 7 steps) to 27 s (12 atoms, 240 k-points, 7 steps) on 16 vCPUs (AMD EPYC), summing to 65 s.", "r²SCAN relaxation, 2 runs (6 atoms): 16 s (450 k-points, 6 steps) and 24 s (480 k-points, 8 steps) on 4 vCPUs (AMD EPYC).", "r²SCAN single point with band energies (12 atoms, 588 k-points, bands at 401 k-points, spin-polarised): 39 s on 16 vCPUs (AMD EPYC).", "Together these used 98 vCPU-minutes."]}}